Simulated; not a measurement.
{"formula": "Ba2SiSe4", "space_group": "P2_1/m", "property": "point defect", "of": {"defect": "La on Ba's site", "site": ["Ba", "2e", 0.2088, 0.25, 0.0415]}, "method": {"name": "HSE06 supercell at one k-point, with the atoms held where r²SCAN+rVV10 left them after a search in PBEsol, and corrected for its size", "program": "VASP 6.6.1, with our DFT code for the band gap and the permittivities, and pydefect 0.10.1 for the correction", "known_error": "Twenty donors' levels were 0.13 eV from measured ones on average, but the eight deeper than 0.1 eV were 0.3 off and the worst 1.2."}, "notes": ["Charges from +1 to −1 were calculated, in a supercell of 56 atoms whose images lie 11.8 Å apart. There, at one mean-value k-point, away from Γ, VASP relaxed 13 defect structures with PBEsol, and then, with r²SCAN+rVV10, the best at each charge that the defect held. A relaxation stops, often at its first step in the second functional, once it is predicted to gain under 4 meV more in the first or 8 meV in the second, and that gain is counted. One that runs out of steps may have up to 50 meV left. The size correction (after Kumagai and Oba) uses a static permittivity of 10.3 to 18.2 by axis. Of two sites it is on the one that is lowest at a charge of +1, by 0.46 eV in PBEsol. Its other charges were started only there, and on another site its levels may differ.", "Where La has a partly filled d or f shell, its levels are less sure, since its structures and spins come from semilocal functionals, and a hybrid too can misplace such a shell.", "This La has its usual valence at a charge of +1, so at −1 the last electrons may be trapped on the host's atoms beside it. Only the nearest neighbours are listed, so longer bonds may be left out.", "The remaining notes are on the crystal's structure and ground state.", "The gap in r²SCAN+rVV10 is typically 20 to 30% too narrow, by our tests."], "caution": "Some of these results are doubtful; see the notes after them.", "values": {"host_band_gap_eV": 3.25, "stable_charges": null, "transition_levels": [{"charges": "+1/-1", "above_valence_band_eV": null, "below_conduction_band_eV": null}]}, "structure": {"cell": {"a": 6.878, "b": 7.03, "c": 9.194, "beta": 109.24}, "sites": [["Ba", "2e", 0.2088, 0.25, 0.0415], ["Ba", "2e", 0.2956, 0.25, 0.5813], ["Si", "2e", 0.8007, 0.25, 0.2148], ["Se", "2e", 0.589, 0.25, 0.3595], ["Se", "2e", 0.6444, 0.25, 0.9534], ["Se", "4f", 0.0112, 0.5052, 0.277]], "relaxed_in": "r²SCAN+rVV10", "starting_structure": "a calculated one from the Materials Project"}, "ground_state": {"method": "r²SCAN+rVV10", "program": "our DFT code", "energy_above_hull_meV_per_atom": 0, "magnetic_order": "none"}, "notes_on_the_results": {"notes": ["VASP then ran HSE06 on two of the defect's structures and on the perfect cell, with the atoms held. Those are the states that were stable in r²SCAN or might become so, with any other spin that lay lowest in PBEsol but that neither of the two could hold, and the hybrid hasn't tested any other charge. The valence-band top is the perfect cell's highest level, moved by r²SCAN's step from its k-point to the true top, and the gap of 3.2 eV is HSE06's by our DFT code.", "As the Fermi level rises through the gap, the defect's charge seems to go from +1 to −1. (+1/−1) isn't settled: at a charge of 0, the search for a trapped electron found only one that has at most a quarter of its orbital on any one atom, and whose depth this method can't give. Such a carrier can still be a small polaron that one atom shares with its neighbours. By r²SCAN or r²SCAN+rVV10, with the self-interaction taken out, most that we examined had over two thirds of their orbital on seven atoms. Whatever that state's energy, the charges +1 and −1 cross 2.64 eV above the valence-band top and 0.61 eV below the conduction-band bottom, so the donor level is at least that deep. The charge of −1 may not be stable at all, since the state at a charge of 0 may lie lower.", "Counting from the valence-band top, the study from r²SCAN+rVV10's energies, in the same gap, has (+1/−1) unsettled at 2.58 eV.", "At a charge of +1, it has 9 Se at 3.07 to 3.59 Å and 2 Si at 3.56 to 3.79 Å, where Ba had 9 Se at 3.22 to 3.70 Å and 2 Si at 3.66 to 3.85 Å. At a charge of −1, it has 1 Si at 2.86 Å and 8 Se at 3.21 to 3.53 Å, where Ba had 9 Se at 3.22 to 3.70 Å and 2 Si at 3.66 to 3.85 Å (of which 1 Si is now 4.07 Å away and 1 Se is now 4.48 Å away), and lies 0.7 Å off the site.", "HSE06 often makes so wide a gap too narrow, by a few tenths of an eV or, in the widest, by over 2 eV, so levels may lie further from one edge or both than is given, and one just inside the true gap may be missed.", "The remaining notes are on the crystal's structure and ground state.", "Learned potentials relaxed some other structures of this formula and put them higher, and DFT didn't calculate them, so one may still be lower."]}, "run_times": {"this_property": ["Our DFT code, r²SCAN single point, 2 runs (14 atoms): 5 s (24 k-points) and 21 s (96 k-points) on 4 vCPUs.", "Our DFT code, r²SCAN single point with band energies, 4 runs (14 atoms): from 14 s (24 k-points, bands at 11 k-points) to 31 s (24 k-points, bands at 75 k-points) on 4 vCPUs, summing to 90 s.", "Our DFT code, HSE06 single point with band energies (14 atoms, 24 k-points, bands at 1 k-point): 2.8 min on 16 vCPUs (AMD EPYC).", "Our DFT code, r²SCAN DFPT Γ-point phonons, permittivity and Born charges with their ground state (14 atoms, 36 k-points, 96-point k-mesh for the density and further k-points of its own for the field's response): 2.9 min on 16 vCPUs (AMD EPYC).", "pydefect, finite-size charge corrections, 20 runs: 2 to 3 s each on 4 vCPUs (AMD EPYC), summing to 51 s.", "Its runs, timed or not, include those on the perfect crystal, and the semilocal search for the defect's structures."]}}